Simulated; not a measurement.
{"series": "Light impurities in Ti₂AlN, between the sites", "what_changes": "the guest", "about": "These values are gathered from the members' own records, and the series may have further members that aren't given here. A pair of members is compared in the methods that have both. The methods disagree on it if two put it in opposite orders, each by more than any stated margin, and it's otherwise too close to tell if one is within that margin. Signs are counted likewise. A percentage is null where the mean size is within the margin. Agreement between methods doesn't show that they're right.", "quantities": [{"quantity": "the static solution energy from the guest's element, in eV", "methods_and_checks": ["Calculated in VASP, in an ideal crystal, at r²SCAN's structures, which began from learned potentials' searches. The other methods are single points. We found no sound measurement for this sort of guest and host, so these values are unchecked."], "members": [{"member": "H", "note": "The guest's element is taken as H₂ gas.", "r²SCAN": 0.02, "r²SCAN+rVV10": -0.01, "PBEsol": -0.09, "RPBE": 0.23}, {"member": "B", "note": "The guest's element is taken as α-rhombohedral B.", "r²SCAN": 0.81, "r²SCAN+rVV10": 0.77, "PBEsol": 1.01, "RPBE": 1.0}, {"member": "C", "note": "The guest's element is taken as diamond, which is not its standard state. In its lowest form the guest has taken a host atom's site, and pushed that atom out. In the lowest interstitial at least one of the host's atoms has left its own site, which may take a high barrier. The values assume that such an atom stays near, though it may go off altogether and leave the guest with a vacancy. By the quicker settings, the guest in the undisturbed crystal lies about 0.6 eV higher, and would have a higher solution energy, a stronger binding to vacancies and perhaps a lower barrier, by up to that much. Its own record lists a doubt.", "r²SCAN": 0.35, "r²SCAN+rVV10": 0.38, "PBEsol": 0.64, "RPBE": 0.45}, {"member": "O", "note": "The guest's element is taken as O₂ gas.", "r²SCAN": -3.78, "r²SCAN+rVV10": -3.9, "PBEsol": -3.61, "RPBE": -3.03}, {"member": "F", "note": "The guest's element is taken as F₂ gas.", "r²SCAN": -2.68, "r²SCAN+rVV10": -2.77, "PBEsol": -2.42, "RPBE": -2.03}, {"member": "Cl", "note": "The guest's element is taken as Cl₂ gas.", "r²SCAN": 1.94, "r²SCAN+rVV10": 1.77, "PBEsol": 1.8, "RPBE": 2.34}], "agreement": {"margin": 0.03, "all methods": {"on_each_member's_sign": {"agree": 5, "disagree": 1}, "on_each_pair's_order": {"agree": 15, "disagree": 0}}, "r²SCAN+rVV10 against r²SCAN": {"on_each_member's_sign": {"agree": 5, "disagree": 0, "too_close_to_tell": 1}, "on_each_pair's_order": {"agree": 15, "disagree": 0}, "mean_difference": -0.07, "mean_absolute_difference_as_percent_of_the_mean_size": 5.0, "mean_absolute_difference_in_changes_between_members_as_percent_of_their_mean_size": 3.4}, "PBEsol against r²SCAN": {"on_each_member's_sign": {"agree": 5, "disagree": 0, "too_close_to_tell": 1}, "on_each_pair's_order": {"agree": 15, "disagree": 0}, "mean_difference": 0.112, "mean_absolute_difference_as_percent_of_the_mean_size": 12.2, "mean_absolute_difference_in_changes_between_members_as_percent_of_their_mean_size": 8.4}, "RPBE against r²SCAN": {"on_each_member's_sign": {"agree": 5, "disagree": 0, "too_close_to_tell": 1}, "on_each_pair's_order": {"agree": 15, "disagree": 0}, "mean_difference": 0.383, "mean_absolute_difference_as_percent_of_the_mean_size": 24.0, "mean_absolute_difference_in_changes_between_members_as_percent_of_their_mean_size": 12.2}}}, {"quantity": "the static migration barrier in the easiest direction, in eV", "methods_and_checks": [{"for": ["H"], "about": "Calculated in VASP, in an ideal crystal, at r²SCAN's structures, which began from learned potentials' searches. The other methods are single points. A check against measurements of hydrogen in compounds had too few cases for a verdict."}, {"for": ["B", "C", "O"], "about": "Calculated in VASP, in an ideal crystal, at r²SCAN's structures, which began from learned potentials' searches. The other methods are single points. A check against measurements of B, C, N or O in compounds had too few cases for a verdict."}, {"for": ["F", "Cl"], "about": "Calculated in VASP, in an ideal crystal, at r²SCAN's structures, which began from learned potentials' searches. The other methods are single points. We found no sound measurement for this sort of guest and host, so these values are unchecked."}], "members": [{"member": "H", "r²SCAN": 0.41, "r²SCAN+rVV10": 0.41, "PBEsol": 0.39, "RPBE": 0.36}, {"member": "B", "r²SCAN": 1.15, "r²SCAN+rVV10": 1.19, "PBEsol": 1.08, "RPBE": 0.95}, {"member": "C", "note": "In its lowest form the guest has taken a host atom's site, and pushed that atom out. In the lowest interstitial at least one of the host's atoms has left its own site, which may take a high barrier. The values assume that such an atom stays near, though it may go off altogether and leave the guest with a vacancy. By the quicker settings, the guest in the undisturbed crystal lies about 0.6 eV higher, and would have a higher solution energy, a stronger binding to vacancies and perhaps a lower barrier, by up to that much. Its own record lists a doubt.", "r²SCAN": 1.87, "r²SCAN+rVV10": 1.84, "PBEsol": 1.8, "RPBE": 1.85}, {"member": "O", "note": "Its own record lists a doubt.", "r²SCAN": 1.68, "r²SCAN+rVV10": 1.71, "PBEsol": 1.61, "RPBE": 1.49}, {"member": "F", "note": "Its own record lists a doubt.", "r²SCAN": 1.19, "r²SCAN+rVV10": 1.21, "PBEsol": 1.12, "RPBE": 1.05}, {"member": "Cl", "note": "With vacancies in equilibrium, r²SCAN has at most about 10^-4 of the guests as interstitials at 400 °C. Its own record lists a doubt.", "r²SCAN": 1.49, "r²SCAN+rVV10": 1.49, "PBEsol": 1.32, "RPBE": 1.34}], "agreement": {"margin": 0.03, "all methods": {"on_each_member's_sign": {"agree": 6, "disagree": 0}, "on_each_pair's_order": {"agree": 14, "disagree": 0, "too_close_to_tell": 1}}, "r²SCAN+rVV10 against r²SCAN": {"on_each_member's_sign": {"agree": 6, "disagree": 0}, "on_each_pair's_order": {"agree": 14, "disagree": 0, "too_close_to_tell": 1}, "mean_difference": 0.01, "mean_absolute_difference_as_percent_of_the_mean_size": 1.5, "mean_absolute_difference_in_changes_between_members_as_percent_of_their_mean_size": 5.0}, "PBEsol against r²SCAN": {"on_each_member's_sign": {"agree": 6, "disagree": 0}, "on_each_pair's_order": {"agree": 15, "disagree": 0}, "mean_difference": -0.0783, "mean_absolute_difference_as_percent_of_the_mean_size": 6.0, "mean_absolute_difference_in_changes_between_members_as_percent_of_their_mean_size": 8.2}, "RPBE against r²SCAN": {"on_each_member's_sign": {"agree": 6, "disagree": 0}, "on_each_pair's_order": {"agree": 15, "disagree": 0}, "mean_difference": -0.125, "mean_absolute_difference_as_percent_of_the_mean_size": 9.6, "mean_absolute_difference_in_changes_between_members_as_percent_of_their_mean_size": 14.5}}}, {"quantity": "log₁₀ of a lone interstitial's diffusivity in m²/s, in the fastest direction at 400 °C, by transition-state theory with the guest's own vibrations", "methods_and_checks": [{"for": ["H"], "about": "Calculated in VASP, in an ideal crystal, at r²SCAN's structures, which began from learned potentials' searches. The other methods are single points. A check against measurements of hydrogen in compounds had too few cases for a verdict."}, {"for": ["B", "C", "O"], "about": "Calculated in VASP, in an ideal crystal, at r²SCAN's structures, which began from learned potentials' searches. The other methods are single points. A check against measurements of B, C, N or O in compounds had too few cases for a verdict."}, {"for": ["F", "Cl"], "about": "Calculated in VASP, in an ideal crystal, at r²SCAN's structures, which began from learned potentials' searches. The other methods are single points. We found no sound measurement for this sort of guest and host, so these values are unchecked."}], "members": [{"member": "H", "r²SCAN": -9.6, "r²SCAN+rVV10": -9.7, "PBEsol": -9.7, "RPBE": -9.3}, {"member": "B", "r²SCAN": -15.2, "r²SCAN+rVV10": -15.5, "PBEsol": -14.7, "RPBE": -13.7}, {"member": "C", "note": "In its lowest form the guest has taken a host atom's site, and pushed that atom out. In the lowest interstitial at least one of the host's atoms has left its own site, which may take a high barrier. The values assume that such an atom stays near, though it may go off altogether and leave the guest with a vacancy. By the quicker settings, the guest in the undisturbed crystal lies about 0.6 eV higher, and would have a higher solution energy, a stronger binding to vacancies and perhaps a lower barrier, by up to that much. Its own record lists a doubt.", "r²SCAN": -20.5, "r²SCAN+rVV10": -20.2, "PBEsol": -20.0, "RPBE": -20.4}, {"member": "O", "note": "Its own record lists a doubt.", "r²SCAN": -18.5, "r²SCAN+rVV10": -18.6, "PBEsol": -17.9, "RPBE": -17.0}, {"member": "F", "note": "Its own record lists a doubt.", "r²SCAN": -15.1, "r²SCAN+rVV10": -15.2, "PBEsol": -14.6, "RPBE": -14.1}, {"member": "Cl", "note": "With vacancies in equilibrium, r²SCAN has at most about 10^-4 of the guests as interstitials at 400 °C. Its own record lists a doubt.", "r²SCAN": -17.3, "r²SCAN+rVV10": -17.3, "PBEsol": -16.0, "RPBE": -16.2}], "agreement": {"margin": 0.3, "all methods": {"on_each_member's_sign": {"agree": 6, "disagree": 0}, "on_each_pair's_order": {"agree": 14, "disagree": 0, "too_close_to_tell": 1}}, "r²SCAN+rVV10 against r²SCAN": {"on_each_member's_sign": {"agree": 6, "disagree": 0}, "on_each_pair's_order": {"agree": 14, "disagree": 0, "too_close_to_tell": 1}, "mean_difference": -0.05, "mean_absolute_difference_as_percent_of_the_mean_size": 0.9, "mean_absolute_difference_in_changes_between_members_as_percent_of_their_mean_size": 4.9}, "PBEsol against r²SCAN": {"on_each_member's_sign": {"agree": 6, "disagree": 0}, "on_each_pair's_order": {"agree": 14, "disagree": 0, "too_close_to_tell": 1}, "mean_difference": 0.55, "mean_absolute_difference_as_percent_of_the_mean_size": 3.6, "mean_absolute_difference_in_changes_between_members_as_percent_of_their_mean_size": 10.9}, "RPBE against r²SCAN": {"on_each_member's_sign": {"agree": 6, "disagree": 0}, "on_each_pair's_order": {"agree": 14, "disagree": 0, "too_close_to_tell": 1}, "mean_difference": 0.917, "mean_absolute_difference_as_percent_of_the_mean_size": 5.7, "mean_absolute_difference_in_changes_between_members_as_percent_of_their_mean_size": 16.0}}}]}